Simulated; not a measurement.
{"formula": "Mn2Sb2O7", "space_group": "Fd-3m", "property": "magnetocrystalline anisotropy and orbital moments", "method": {"name": "r²SCAN with spin–orbit coupling, in the projected form, by second variation, without the spins' canting", "program": "dft", "known_error": "On insulators with first-row d³ or high-spin d⁵ ions in our tests, it missed the measured anisotropy by up to 0.35 meV per magnetic atom. On eight of those in the DFT code, second variation missed by up to 0.13 meV, which was half of that crystal's measured value, and gave the wrong sign for one with a tiny anisotropy. r²SCAN has no unique form for spins that can tilt. On 60 random magnets with small cells, in the DFT code but with older PAW data and coarser k-meshes, the spin–orbit part in its multicollinear form, which we trust less, differed from the projected form's by a median of 21%, and had the other sign for 6."}, "notes": ["Spin–orbit coupling is added to the collinear state by second variation. In r²SCAN the spin moments within atomic spheres are Mn ±4.28 μB. This calculation leaves out the U, so its moments and gap differ from the ground state's. Without spin–orbit coupling, and on a rough k-mesh, the gap is about 0.5 eV.", "The anisotropy is for 0 K, and includes the dipolar energy.", "The remaining notes are on the crystal's structure and ground state.", "A real form can lie above another if it is made at high pressure or temperature. DFT can also misrank two forms, as r²SCAN puts rutile above anatase, and hcp Co above bcc.", "In our tests on oxides of divalent Mn or Ni, the gap in r²SCAN with a U was mostly too narrow, by up to 1.8 eV.", "r²SCAN+U can choose the wrong magnetic order, or give one to a crystal that really has none."], "caution": "The crystal's structure or ground state is in some doubt; see the notes after the results.", "values": {"anisotropy_constant_MJ_per_m3": 0.096, "anisotropy_energy_meV_per_magnetic_atom": 0.039, "easy_axis": "c", "direction_is_clear_of_the_known_error": false}, "structure": {"origin_choice": 2, "cell": {"a": 10.164}, "sites": [["Mn", "16c", 0, 0, 0], ["Sb", "16d", 0.5, 0.5, 0.5], ["O", "8a", 0.125, 0.125, 0.125], ["O", "48f", 0.4235, 0.125, 0.125]], "relaxed_in": "r²SCAN+U (U = 1.7 eV on Mn)", "starting_structure": "a calculated one from the Materials Project"}, "ground_state": {"method": "r²SCAN+U", "program": "dft", "energy_above_hull_meV_per_atom": 33, "magnetic_order": "antiferromagnetic"}, "notes_on_the_results": {"notes": ["In the calculated order, spins are opposed in 2/3 of the Mn–Mn pairs at 3.59 Å. The real crystal's pattern can be another.", "The easy axis comes out as c. Spins at right angles to it, along a, cost 0.0395 meV per magnetic atom more, so K = 0.096 MJ/m³. K is less than semilocal functionals usually miss by in an insulator, so which direction is easier isn't settled. The order has less symmetry than the crystal, and this is for the domain whose spins are reversed by the shortest step along [011] and kept by that along [110].", "In meV per magnetic atom, the energy along a less that along c is made of −0.001 from spin–orbit coupling in second variation and +0.041 from the dipolar fields between the atoms (without a sample's shape). Half the change in each element's spin–orbit energy is Mn −0.001, Sb +0.000, O +0.000. That splits what two elements cause together equally between them, and would add up to the first part if second order were exact.", "Orbital moments projected on orthogonalised (Löwdin) atomic orbitals are all under 0.002 μB.", "The dipolar part is summed over the spin density of the run without spin–orbit coupling. It leaves out each atom's field on itself, taking an atom to be all the points that lie nearest to it.", "In its projected form, r²SCAN sees the spin density only along the direction that is being tested, so a tilt of the spins away from that direction has no exchange field. Symmetry lets the spins cant when they lie along some of these directions. The projected form leaves out the energy of that canting, which can exceed the whole anisotropy, and reverse its sign. Second variation in the multicollinear form, which includes canting but can also give an ion a false anisotropy, above all one of spin ½, would make the whole energy along a less that along c +0.0390 meV per magnetic atom, in place of +0.0395.", "The finest k-mesh has 256 points, with a smearing of 0.05 eV. The directions are compared by their free energies at that smearing. The PAW data and the cutoff, of 594 eV, are the defaults of the DFT code.", "The remaining notes are on the crystal's structure and ground state.", "Another structure of this formula, a measured one (COD 8104321) in space group P3_121, lies 12 meV per atom below the crystal."]}, "run_times": {"this_property": ["r²SCAN single point (44 atoms, 32 k-points, spin-polarised): 34 s on 8 vCPUs (Intel Xeon).", "NumPy and SciPy, dipolar sum over the spin density: 35 s on 8 vCPUs (Intel Xeon).", "r²SCAN single point with force-theorem magnetic anisotropy, continued from the converged state, 3 runs (44 atoms, 32 k-points, spin-polarised): from 1.7 min to 7.3 min (256-point k-mesh for the non-self-consistent bands) on 8 vCPUs (Intel Xeon), summing to 14 min.", "Together these used 2.0 vCPU-hours."]}}